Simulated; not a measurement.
{"formula": "CaCo5Zn7", "space_group": "Imm2", "property": "magnetic moments under pressure", "method": {"name": "r²SCAN, from cells of slightly less and more volume with the shape and atoms relaxed, at 0 K", "program": "dft", "known_error": "In our tests of r²SCAN on three strongly magnetic metals, the net moment's fall with pressure was within 12% of the measured one in two of them, but three times too small in YFe₂, and in 29 crystals whose d ln m/d ln V was 1 or more, another meta-GGA found no magnetic order in half, and typically differed by a factor of two in the rest."}, "notes": ["The remaining notes are on the crystal's structure and ground state.", "r²SCAN puts the magnetic metals Cr, Fe and Co too low in energy beside many of their compounds, so one that has been made can seem unstable, most of all where that element is among its competing phases.", "r²SCAN can give a metal moments that are too large, or that the real one lacks, and can choose the wrong order."], "values": {"log_moment_slope_with_log_volume": 0.65, "hydrostatic_bulk_modulus_GPa": 111}, "structure": {"cell": {"a": 4.883, "b": 8.543, "c": 8.627}, "sites": [["Ca", "2a", 0, 0, 0], ["Co", "2b", 0, 0.5, 0.264], ["Co", "8e", 0.2478, 0.2455, 0.7599], ["Zn", "2a", 0, 0, 0.3376], ["Zn", "2a", 0, 0, 0.6677], ["Zn", "2b", 0, 0.5, 0.7363], ["Zn", "4d", 0, 0.282, 0.5067], ["Zn", "4d", 0, 0.3438, 0.0102]], "relaxed_in": "r²SCAN", "starting_structure": "a calculated one from the Alexandria database"}, "ground_state": {"method": "r²SCAN", "program": "dft", "energy_above_hull_meV_per_atom": 41, "magnetic_order": "ferromagnetic"}, "notes_on_the_results": {"notes": ["With 2% less and more volume (steps of 0.02 in ln V), and the shape and atoms relaxed, in the same magnetic order, the pressure changes by +2.34 and −2.12 GPa, which is a bulk modulus of 111 GPa. Each 1% of volume changes a by 0.29%, b by 0.33% and c by 0.37%.", "The integral of the spin density's size, which is 0.72 μB per atom, changes by −1.33% when squeezed and by +1.29% when stretched, so d ln m/d ln V is 0.65. The net moment changes by −0.046 and +0.040 μB per formula unit."]}, "run_times": {"this_property": ["r²SCAN relaxation in a fixed cell, 6 runs (13 atoms, 500 k-points, spin-polarised): from 37 s (2 steps) to 2.3 min (4 steps) on 16 vCPUs, summing to 8.5 min."]}}